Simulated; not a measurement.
{"formula": "La3Pt2Sn3", "space_group": "Cmcm", "property": "relaxed structure and formation energy", "method": {"name": "r²SCAN", "program": "dft", "known_error": "On alloys and other crystals with few anions or none in our tests, it missed measured formation enthalpies by 0.05 eV per atom and volumes by 1.5% on average. Its competing phases and elements may have used any of our builds. Put on one zero, their energies agreed within 0.13 meV per atom in nine of ten, but about one magnetic run in fifty ended in another state."}, "notes": ["A learned potential took the relaxation's first steps, and DFT finished it. No distortion of lower symmetry was looked for, except any that an order of spins or orbitals brings, so the crystal may be unstable against one.", "The values with spin–orbit coupling rest on a further run, with no atom moved. All the others leave it out.", "The hull is built from a list of measured and predicted phases of these elements, in the same method. Most of those were relaxed by a learned potential and then loosely by DFT, which in a few left the potential's cell as it was.", "In our tests the cohesive energies of 22 transition metals missed by 0.4 eV per atom on average, and a compound carries its elements' errors in proportion.", "The states at the Fermi level are averaged over about 0.1 eV.", "A label such as La1 counts that element's sites, in the structure's order.", "The formation energy is relative to double hcp La, fcc Pt and grey Sn.", "Our list of phases has no other structure of this formula, so none was compared.", "r²SCAN puts grey tin, the reference for Sn, about 0.1 eV per atom too far below white tin, the metal (against the real difference in Mehl et al., arXiv:2010.07168). So a metal's formation energy can be about 0.1 eV too high for each Sn atom, as our fit to measured intermetallics also finds, with a wide scatter. That changes its energy above the hull only where elemental Sn is a competing phase."], "structure": {"cell": {"a": 4.697, "b": 11.313, "c": 15.823}, "sites": [["La", "4c", 0, 0.134, 0.25], ["La", "8f", 0, 0.4117, 0.1088], ["Pt", "8f", 0, 0.3073, 0.6068], ["Sn", "4c", 0, 0.8358, 0.25], ["Sn", "8f", 0, 0.1283, 0.0338]], "relaxed_in": "r²SCAN", "before_relaxation": {"source": "a guess, made by putting other elements into a known structure and scaling its cell", "space_group": "Cmcm", "cell": {"a": 4.738, "b": 11.344, "c": 15.988}, "sites": [["La", "4c", 0, 0.1368, 0.25], ["La", "8f", 0, 0.4098, 0.1083], ["Pt", "8f", 0, 0.2984, 0.6038], ["Sn", "4c", 0, 0.8415, 0.25], ["Sn", "8f", 0, 0.1216, 0.0377]]}}, "values": {"formation_energy_eV_per_atom": -1.086, "energy_above_hull_meV_per_atom": 13, "cohesive_energy_eV_per_atom": 5.2, "band_gap_eV": 0.0, "states_at_fermi_level_per_eV_per_atom": 0.33, "unenhanced_sommerfeld_coefficient_mJ_per_K2_per_mol_of_atoms": 0.79, "density_g_per_cm3": 9.19, "volume_Å3_per_atom": 26.28, "magnetic_order": "none", "formation_energy_with_spin_orbit_eV_per_atom": -1.077, "band_gap_with_spin_orbit_eV": 0.0, "states_at_fermi_level_with_spin_orbit_per_eV_per_atom": 0.33, "dimensions_of_bonding": 3, "is_polar": false, "nearest_neighbours_Å": {"Pt–Sn": 2.72, "La–Pt": 3.18, "La–Sn": 3.28}, "neighbours": {"La1": "5 Sn (2 at 3.28, 1 at 3.37 and 2 at 3.42 Å), 4 Pt at 3.33 Å and 6 La (2 at 3.85 and 4 at 4.10 Å)", "La2": "4 Pt (1 at 3.18, 2 at 3.41 and 1 at 3.61 Å), 7 Sn at 3.29 to 3.60 Å and 4 La (1 at 3.85, 1 at 3.98 and 2 at 4.10 Å)", "Pt": "4 Sn (2 at 2.72, 1 at 2.79 and 1 at 3.01 Å) and 6 La at 3.18 to 3.61 Å", "Sn1": "2 Pt at 2.79 Å (109° apart) and 7 La (2 at 3.28, 4 at 3.35 and 1 at 3.37 Å)", "Sn2": "3 Pt (2 at 2.72 and 1 at 3.01 Å), 1 Sn at 3.09 Å and 6 La (2 at 3.29, 2 at 3.42 and 2 at 3.60 Å)"}, "lowest_mixture_of_other_formulas": [{"formula": "LaPtSn", "space_group": "P-62m", "share_of_atoms": 0.75, "formation_energy_eV_per_atom": -1.159, "structure_is_from": "the Materials Project"}, {"formula": "LaSn", "space_group": "Cmcm", "share_of_atoms": 0.25, "formation_energy_eV_per_atom": -0.919, "structure_is_from": "the Materials Project"}], "energy_above_that_mixture_meV_per_atom": 13}, "notes_on_the_results": {"notes": ["No lower state came from starting with parallel spins."]}, "run_times": {"relaxation_and_ground_state": ["The learned potential PET-MAD, first guess at the structure, which DFT may not use (16 atoms): 16 s on 4 vCPUs (AMD EPYC).", "r²SCAN single point, 2 runs (16 atoms): 38 s (96 k-points, light settings) and 43 s (24 k-points, spin-polarised) on 4 vCPUs (Intel Xeon).", "r²SCAN single point, 3 runs (16 atoms): from 9 s to 30 s (both of those: 96 k-points, spin-polarised, light settings) on 16 vCPUs, summing to 65 s.", "r²SCAN relaxation (16 atoms, 96 k-points, 7 steps): 14 s on 16 vCPUs (AMD EPYC).", "r²SCAN single point with band energies (16 atoms, 120 k-points, bands at 112 k-points): 39 s on 16 vCPUs (Intel Xeon).", "r²SCAN single point with density of states (16 atoms, 54 k-points, 432-point k-mesh for the density of states): 36 s on 16 vCPUs (Intel Xeon).", "r²SCAN+SOC single point with density of states (16 atoms, 54 k-points, 432-point k-mesh for the density of states): 48 s on 16 vCPUs (AMD EPYC).", "Together these used 60 vCPU-minutes."]}}